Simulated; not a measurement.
{"formula": "Ag5O2(PO4)2", "space_group": "P-1", "property": "infrared spectrum", "method": {"name": "PBEsol+U (U = 5 eV on Ag), from the harmonic vibrations at Γ and the Born charges", "program": "dft", "known_error": "In our tests of r²SCAN on 200 measured infrared and Raman lines of 41 crystals, half of the frequencies were within 1.6% and nine in ten within 7%, soft ones worst, but no intensity was compared with a measurement; none of those tests was on a magnet or was in PBEsol+U."}, "notes": ["By symmetry, the optical modes are 24Ag, seen in Raman spectra alone; and 24Au, seen in infrared spectra alone.", "Only a few kinds of bond are examined in naming a mode's motion, so it may also stretch others.", "The lines are at their harmonic, transverse frequencies, and a negative one is imaginary. Stability away from Γ wasn't calculated. Intensities are areas, averaged over directions and for a mole of the formula as it's written. A relative one has the largest as 100, and is null where symmetry forbids the line. Only the main shares of the kinetic energy are given.", "The remaining notes are on the crystal's structure and ground state.", "r²SCAN can choose the wrong magnetic order, or give one to a crystal that really has none."], "caution": "Some of these results are doubtful; see the notes after them.", "structure": {"cell": {"a": 5.294, "b": 5.854, "c": 7.965, "alpha": 98.49, "beta": 92.67, "gamma": 109.11}, "sites": [["Ag", "1a", 0, 0, 0], ["Ag", "2i", 0.0999, 0.2851, 0.6131], ["Ag", "2i", 0.3076, 0.6727, 0.0314], ["P", "2i", 0.4573, 0.1573, 0.2974], ["O", "2i", 0.0353, 0.4168, 0.8522], ["O", "2i", 0.1936, 0.0769, 0.3848], ["O", "2i", 0.323, 0.6469, 0.5797], ["O", "2i", 0.3858, 0.2602, 0.1359], ["O", "2i", 0.4525, 0.0636, 0.7651]], "relaxed_in": "r²SCAN", "starting_structure": "a calculated one from the Open Quantum Materials Database"}, "values": {"infrared_active_lines": 24, "strongest_line_cm-1": null}, "ground_state": {"method": "r²SCAN", "program": "dft", "energy_above_hull_meV_per_atom": 42, "magnetic_order": "antiferromagnetic"}, "notes_on_the_results": {"notes": ["In r²SCAN the gap is under 0.3 eV, so the crystal was relaxed again in PBEsol+U, with a U of 5 eV on Ag. These results are for that crystal, and the structure that is given is the one from which it began. The new cell is 1.4% larger, and its gap on the k-mesh is 0.27 eV. In PBEsol+U the gap is only 0.27 eV, under the 0.3 eV that we ask of an infrared spectrum. So the spectrum's numbers are only as calculated, and none but the number of lines counts as a value.", "The second strongest line, at 901 cm⁻¹, is 85% as strong as the strongest, so a small error could make them change places.", "The Born charges, as means over directions and each element's atoms, are 1.86 for Ag, 3.06 for P and −1.54 for O. A line's dipole needn't follow from the mean Born charges, since their principal values run from 0.52 to 3.55 for Ag, from 1.14 to 5.65 for P and from −4.33 to 0.71 for O.", "The remaining notes are on the crystal's structure and ground state.", "In r²SCAN, a gap as narrow as this crystal's is often half the real one, or less."]}, "run_times": {"this_property": ["PBEsol+U single point, 4 runs (34 atoms, spin-polarised): from 14 s (24 k-points) to 43 s (96 k-points) on 16 vCPUs (Intel Xeon), summing to 1.9 min.", "PBEsol+U search for the lowest filling of the orbitals (34 atoms, 6 k-points, spin-polarised, light settings): 36 s on 4 vCPUs (Intel Xeon).", "PBEsol+U relaxation (34 atoms, 40 k-points, spin-polarised, 8 steps): 1.8 min on 16 vCPUs (Intel Xeon).", "PBEsol+U single point with band energies, 2 runs (34 atoms, 96 k-points, spin-polarised): 65 s (bands at 59 k-points) and 1.8 min (bands at 185 k-points) on 16 vCPUs.", "PBEsol+U DFPT Γ-point phonons, permittivity and Born charges with their ground state (34 atoms, 96 k-points, 432-point k-mesh for the field's response in a reduced basis, spin-polarised): 2.6 h on 32 vCPUs (AMD EPYC).", "Together these used 85 vCPU-hours."]}}